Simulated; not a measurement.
{"formula": "RbTlAgCl3", "space_group": "P2_1/m", "property": "effective masses", "method": {"name": "r²SCAN+rVV10 without spin–orbit coupling or phonons, as the bare bands' conductivity masses, averaged over each edge's carriers at 300 K", "program": "The DFT code and BoltzTraP2 26.3.1", "known_error": "We have no test on bands as narrow as its holes', whose masses depend strongly on the functional, and whose real carriers often hop as small polarons, while in our tests the electrons' masses of 12 semiconductors were 8% off HSE06's."}, "notes": ["A carrier's mass is the harmonic mean over directions.", "The distance to the next band is the least at one k-point, among the states within 0.1 eV of the edge.", "Spin–orbit coupling on its heavy atoms can change the masses markedly.", "Values are capped at 50 mₑ. A heavier mass is only rough, and the interpolation's noise can make it far too light.", "Coordinates of k are in the reciprocal axes of the conventional cell.", "The remaining notes are on the crystal's structure and ground state.", "r²SCAN+rVV10 puts Cu's and Ag's filled d levels too high, so such a compound's gap is typically 1 to 2 eV too narrow, and can close."], "caution": "Some of these results are doubtful; see the notes after them.", "structure": {"cell": {"a": 9.282, "b": 4.316, "c": 9.402, "beta": 92.16}, "sites": [["Rb", "2e", 0.124, 0.25, 0.191], ["Tl", "2e", 0.6464, 0.25, 0.1964], ["Ag", "2e", 0.5694, 0.25, 0.5994], ["Cl", "2e", 0.1296, 0.25, 0.8521], ["Cl", "2e", 0.3021, 0.25, 0.499], ["Cl", "2e", 0.6211, 0.25, 0.8663]], "relaxed_in": "r²SCAN+rVV10", "starting_structure": "a calculated one from the Alexandria database"}, "values": {"electron_mass_mₑ": 0.86, "electron_masses_by_direction_mₑ": {"along c": 0.47, "along b": 0.74, "normal to the bc plane": "over 50"}, "electron_density_of_states_mass_mₑ": 1.7, "effective_density_of_conduction_states_at_300_K_per_cm3": 5.8e+19, "conduction_bottom_at": "zone-boundary point k = (0, 0, 0.5)", "distance_to_the_next_conduction_band_eV": 1.11, "hole_mass_mₑ": 4.1, "hole_masses_by_direction_mₑ": {"at 5° from c": 2.2, "along b": 4.6, "at 5° from the normal to the bc plane": 14}, "hole_density_of_states_mass_mₑ": 7.0, "effective_density_of_valence_states_at_300_K_per_cm3": 4.7e+20, "valence_top_at": "near k = (0, 0.15, 0)", "distance_to_the_next_valence_band_eV": 0.22}, "ground_state": {"method": "r²SCAN+rVV10", "program": "dft", "energy_above_hull_meV_per_atom": 56, "magnetic_order": "none"}, "notes_on_the_results": {"notes": ["Electrons, whose edge lies at the zone-boundary point k = (0, 0, 0.5): 0.47 mₑ along c, 0.74 along b and 160 normal to the bc plane, with a harmonic mean of 0.86. Their density-of-states mass, with all bands and valleys, is 1.75 mₑ. At the edge's own wavevector, the next band lies 1.28 eV higher. Among the states within 0.1 eV of the edge, that vertical distance falls to about 1.11 eV.", "HSE06 puts the conduction bottom at zone-boundary point k = (0.5, 0, −0.5), so the electrons' masses may differ from these."]}, "run_times": {"this_property": ["r²SCAN+rVV10 single point with band energies, 5 runs (12 atoms, 24 k-points): from 7 s (bands at 48 k-points) to 27 s (bands at 320 k-points) on 16 vCPUs (Intel Xeon), summing to 95 s.", "r²SCAN+rVV10 single point with band energies (12 atoms, 24 k-points, bands at 1 k-point): 8 s on 4 vCPUs (Intel Xeon).", "BoltzTraP2, band interpolation and Boltzmann transport (12 atoms, 5 bands, 547 irreducible k-points): 5 s on 4 vCPUs (AMD EPYC).", "Together these used 26 vCPU-minutes."]}}